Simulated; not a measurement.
{"formula": "Ba3ZnIrO6", "space_group": "C2/c", "property": "band gap", "method": {"name": "HSE06, without phonons or spin–orbit coupling", "program": "The DFT code (and the DFT code for the ground state's spin–orbit coupling)", "known_error": "In our one test on a magnet of a 4d or 5d metal HSE06's gap was about 2 eV wider than the measured one, and in 44 magnetic insulators of 3d metals it missed by 0.7 eV on average."}, "notes": ["The least direct gap is taken within one spin.", "HSE06's band edges were sought on its k-mesh, at points where the ground state's bands lie at or near their edges, and where its own levels pointed to a narrower gap. So a place that symmetry doesn't fix is usually taken from those bands, and is only rough.", "HSE06 with spin–orbit coupling isn't set up here for magnets.", "Spin–orbit coupling, which is left out, may change this gap.", "An atomic sphere holds only a third to three quarters of a 4d or 5d ion's spin.", "Coordinates of k are in the reciprocal axes of the conventional cell.", "The remaining notes are on the crystal's structure and ground state.", "The ground state's two gaps alone don't show whether spin–orbit coupling has inverted the bands.", "The magnetic orders were compared without spin–orbit coupling, which is strong on Ir, and can change which is lowest.", "r²SCAN can choose the wrong magnetic order, or give one to a crystal that really has none."], "caution": "Some of these results are doubtful; see the notes after them.", "values": {"band_gap_eV": 1.35, "gap_type": "indirect", "valence_top_at": "zone-boundary point k = (0, 1, 0)", "conduction_bottom_at": "near k = (0.32, 0, 0.27)", "least_direct_gap_eV": 1.51, "least_direct_gap_at": "zone-boundary point k = (0, 1, 0)", "band_gap_with_spin_orbit_eV": null, "sizes_of_the_largest_moments_within_atomic_spheres_μB": {"Ir": 0.51}}, "structure": {"cell": {"a": 9.39, "b": 10.051, "c": 7.258, "beta": 93.29}, "sites": [["Ba", "4e", 0, 0.1159, 0.25], ["Ba", "8f", 0.1812, 0.4338, 0.3951], ["Zn", "4e", 0, 0.7593, 0.25], ["Ir", "4c", 0.25, 0.25, 0], ["O", "8f", 0.0725, 0.3458, 0.0619], ["O", "8f", 0.1213, 0.0985, 0.9094], ["O", "8f", 0.2012, 0.3141, 0.7306]], "relaxed_in": "r²SCAN", "starting_structure": "a guess, made by putting other elements into another crystal's structure, and relaxing or resizing it with learned potentials"}, "ground_state": {"method": "r²SCAN", "program": "The DFT code, and the DFT code for spin–orbit coupling, in r²SCAN's locally collinear form", "energy_above_hull_meV_per_atom": 0, "band_gap_eV": 0.13, "band_gap_with_spin_orbit_eV": 0.3, "magnetic_order": "ferromagnetic", "kind_of_order_is_decided_in_this_method": false}, "notes_on_the_results": {"notes": ["Both edges belong to the minority spin.", "HSE06 can hold up moments and open a false gap in a compound of a 4d or 5d metal that is really a metal, as many ruthenates and molybdates are.", "The remaining notes are on the crystal's structure and ground state.", "The crystal's relaxation began in space group R-3c with 22 atoms in the primitive cell, and didn't keep that symmetry.", "The magnetic order is undecided, since the lowest states are too close to rank with confidence.", "Spin–orbit coupling takes the ground state's largest spin moment from 0.47 to 0.20 μB.", "The two runs' gaps are 0.30 eV with the coupling and 0.14 eV without it. The gap with the coupling is given as it stands, so its difference from the ground state's own gap includes the change of PAW data. The spins' common axis was held where it started, and another may be lower in energy.", "With spin–orbit coupling, Ir's spin density can point many ways within each atom, and r²SCAN has no unique form for that. The run with it takes the locally collinear form, which follows the spin's direction at each point. The gap and Ir's spin can depend strongly on that choice, and on the code. The projected form, which is the DFT code's default and takes only the spin along one axis, tends to give narrower gaps, and the multicollinear form wider ones. None is known to be the most accurate."]}, "run_times": {"this_property": ["HSE06 single point with band energies, 2 runs (22 atoms, 3×3×3 k-mesh, spin-polarised): 1.7 min (bands at 5 k-points) and 1.7 min (bands at 7 k-points) on 16 vCPUs (AMD EPYC)."]}}